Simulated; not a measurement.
{"series": "Knocking Hf, kicked with any ligands of its own, off hydroxylated monoclinic HfO₂(001), with 7.6 bridging OH per nm², along the normal, after a modification (1 in the cell, or 0.9 per nm²)", "what_changes": "the modifier, and with it the site", "about": "These values are gathered from the members' own records, and the series may have further members that aren't given here. A pair of members is compared in the methods that have both. The methods disagree on it if two put it in opposite orders, each by more than any stated margin, and it's otherwise too close to tell if one is within that margin. Signs are counted likewise. A percentage is null where the mean size is within the margin. Agreement between methods doesn't show that they're right.", "quantities": [{"quantity": "the least kick that takes it off, in eV", "methods_and_checks": ["Molecular dynamics in r²SCAN in VASP, on few k-points, with each threshold found to within 3%. Where surfaces are compared, each has one site, chosen for its few bonds to the host, and beside a foreign atom if any is. It needn't be the easiest site. A group's atoms all get the same velocity, and the threshold for a recoil of just one of them could be quite different. A sample was searched again in other functionals. Three thresholds in r²SCAN were checked against electron-beam damage. A threshold's largest part is the energy to free an atom, which was checked by 24 elements' cohesive energies, without zero-point or spin–orbit terms. In r²SCAN those are a mean of 0.36 eV (6%) off, and the differences between elements 0.51 eV (25%), of which 94% have the right sign. The three thresholds meet the marks that were set beforehand, and those differences miss theirs, of 20%. Neither check has a surface of this sort, so it's unchecked."], "members": [{"member": "OH replaced by Br: HfBr from atom 97, with 6 bonds to O", "note": "HfBr(OH)₃ leaves. Its own record lists doubts.", "r²SCAN": 16.6}, {"member": "OH replaced by F: Hf from atom 96, with 6 bonds to F and O", "note": "HfFO(OH) leaves. Its own record lists doubts.", "r²SCAN": 17.0}, {"member": "added HF: HfF from atom 97, with 6 bonds to O", "note": "HfF(OH)₃ leaves. Its own record lists doubts.", "r²SCAN": 13.0}]}, {"quantity": "the frozen removal energy, in eV", "methods_and_checks": ["In VASP, on few k-points. The energy to take the kicked atoms far away with every atom frozen, theirs and the slab's, as single points on the r²SCAN structure. The slab and the free atoms are each neutral, and each the lowest that a few starting spins led to. The other methods start from r²SCAN's electronic states, and only rVV10 has long-range dispersion. Nothing relaxes, so it's more than a desorption energy. It can't be measured."], "members": [{"member": "OH replaced by Br: HfBr from atom 97, with 6 bonds to O", "note": "Its own record lists doubts.", "r²SCAN": 21.83, "r²SCAN+rVV10": 22.28, "PBEsol": 21.43, "RPBE": 18.82, "HSE06": 22.15}, {"member": "OH replaced by F: Hf from atom 96, with 6 bonds to F and O", "note": "Its own record lists doubts.", "r²SCAN": 25.05, "r²SCAN+rVV10": 25.38, "PBEsol": 24.94, "RPBE": 22.47, "HSE06": 25.16}, {"member": "added HF: HfF from atom 97, with 6 bonds to O", "note": "Its own record lists doubts.", "r²SCAN": 20.68, "r²SCAN+rVV10": 21.08, "PBEsol": 20.34, "RPBE": 18.04, "HSE06": 20.79}], "agreement": {"margin": 0.1, "all methods": {"on_each_member's_sign": {"agree": 3, "disagree": 0}, "on_each_pair's_order": {"agree": 3, "disagree": 0}}, "r²SCAN+rVV10 against r²SCAN": {"on_each_member's_sign": {"agree": 3, "disagree": 0}, "on_each_pair's_order": {"agree": 3, "disagree": 0}, "mean_difference": 0.393, "mean_absolute_difference_as_percent_of_the_mean_size": 1.7, "mean_absolute_difference_in_changes_between_members_as_percent_of_their_mean_size": 2.7}, "PBEsol against r²SCAN": {"on_each_member's_sign": {"agree": 3, "disagree": 0}, "on_each_pair's_order": {"agree": 3, "disagree": 0}, "mean_difference": -0.283, "mean_absolute_difference_as_percent_of_the_mean_size": 1.3, "mean_absolute_difference_in_changes_between_members_as_percent_of_their_mean_size": 6.6}, "RPBE against r²SCAN": {"on_each_member's_sign": {"agree": 3, "disagree": 0}, "on_each_pair's_order": {"agree": 3, "disagree": 0}, "mean_difference": -2.74, "mean_absolute_difference_as_percent_of_the_mean_size": 12.2, "mean_absolute_difference_in_changes_between_members_as_percent_of_their_mean_size": 9.8}, "HSE06 against r²SCAN": {"on_each_member's_sign": {"agree": 3, "disagree": 0}, "on_each_pair's_order": {"agree": 3, "disagree": 0}, "mean_difference": 0.18, "mean_absolute_difference_as_percent_of_the_mean_size": 0.8, "mean_absolute_difference_in_changes_between_members_as_percent_of_their_mean_size": 4.8}}}]}